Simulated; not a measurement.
{"formula": "Ba2ScO3F", "space_group": "I4mm", "property": "point defect", "of": {"defect": "F on O's site", "site": ["O", "2a", 0, 0, 0.4764]}, "method": {"name": "DD-RSH-CAM supercell at one k-point, with the atoms held where r²SCAN left them after a search in PBEsol, and corrected for its size", "program": "VASP 6.6.1, with our DFT code for the band gap and the permittivities, and pydefect 0.10.1 for the correction"}, "notes": ["VASP then ran DD-RSH-CAM on four of the defect's structures and on the perfect cell, with the atoms held. Those are the states that were stable in r²SCAN or might become so, and the hybrid hasn't tested any other charge. The valence-band top is the perfect cell's highest level, moved by r²SCAN's step from its k-point to the true top, and the gap of 6.5 eV is DD-RSH-CAM's by our DFT code. DD-RSH-CAM's share of exact exchange falls from 100% at short range to 27% at long range, which is the inverse of the crystal's electronic permittivity, and is half way between at 0.3 Å.", "In our tests on nine oxides of Zn, Cd or main-group metals, DD-RSH-CAM's gap was always wider than the measured one, by 0.7 eV on average. So this gap may be too wide, and levels may lie nearer one edge or both than is given.", "The remaining notes are on the crystal's structure and ground state.", "The gap in r²SCAN is typically 20 to 30% too narrow, by our tests."], "caution": "Some of these results are doubtful; see the notes after them.", "structure": {"cell": {"a": 4.148, "c": 13.523}, "sites": [["Ba", "2a", 0, 0, 0], ["Ba", "2a", 0, 0, 0.275], ["Sc", "2a", 0, 0, 0.6258], ["O", "2a", 0, 0, 0.4764], ["O", "4b", 0, 0.5, 0.1447], ["F", "2a", 0, 0, 0.8036]], "relaxed_in": "r²SCAN", "starting_structure": "a calculated one from the Materials Project"}, "values": {"host_band_gap_eV": 6.5, "stable_charges": [1, -1], "transition_levels": [{"charges": "+1/-1", "above_valence_band_eV": 5.58, "below_conduction_band_eV": 0.92}]}, "ground_state": {"method": "r²SCAN", "program": "our DFT code", "energy_above_hull_meV_per_atom": 0, "magnetic_order": "none"}, "notes_on_the_results": {"notes": ["Charges from +1 to −1 were calculated, in a supercell of 63 atoms whose images lie 11.1 Å apart. There, at one mean-value k-point, away from Γ, VASP relaxed ten defect structures with PBEsol, and then, with r²SCAN, the best at each charge that the defect held. A relaxation stops, often at its first step in the second functional, once it is predicted to gain under 4 meV more in the first or 8 meV in the second, and that gain is counted. One that runs out of steps may have up to 50 meV left. The size correction (after Kumagai and Oba) uses a static permittivity of 12 to 21 by axis. Of two sites it is on the one that is lowest at a charge of +1, by 0.12 eV in PBEsol. Its other charges were started only there, and on another site its levels may differ.", "As the Fermi level rises through the gap, the defect's charge goes from +1 to −1. (+1/−1) lies 5.58 eV above the valence-band top and 0.92 eV below the conduction-band bottom. It takes more than one electron at once (negative U), and there the charge 0 lies 0.23 eV higher.", "Counting from the valence-band top, the study from r²SCAN's energies, in HSE06's gap of 5.0 eV, has (+1/−1) at 4.60 eV. That puts (+1/−1) 0.44 eV below HSE06's conduction-band bottom.", "At a charge of +1, it has 1 Sc at 2.19 Å and 5 Ba at 2.78 to 3.00 Å, where O had 1 Sc at 2.02 Å and 5 Ba at 2.72 to 2.95 Å. At a charge of −1, it has 4 Ba at 2.54 to 2.58 Å, 2 F at 2.66 Å and 1 O at 2.78 Å, where O had 1 Sc at 2.02 Å and 1 Ba at 2.72 Å (of which 1 Sc is now 3.94 Å away), and lies 2.4 Å off the site.", "At a charge of −1 it has moved so far that it is really an interstitial beside a vacancy. Only the nearest neighbours are listed, so longer bonds may be left out.", "Another form of this crystal is 4 meV per atom lower, so this one may be unstable to a distortion that this supercell can't hold."], "on_the_method": {"known_error": "This sort of defect wasn't checked systematically, but donors' levels deeper than 0.1 eV were 0.4 eV from measured ones on average, and anion vacancies' 0.2 eV."}}, "run_times": {"this_property": ["Our DFT code, r²SCAN DFPT permittivity and Born charges with their ground state (7 atoms, 72 k-points, further k-points of its own for the field's response): 20 s on 4 vCPUs (AMD EPYC).", "Our DFT code, RPA@r²SCAN dielectric matrix at one q-point with its ground state (7 atoms, 9 k-points, 1,044 empty bands, 150 eV screening cutoff): 22 s on 16 vCPUs (Intel Xeon).", "Our DFT code, DD-RSH-CAM single point (7 atoms, 75 k-points): 10 s on 16 vCPUs (AMD EPYC).", "Our DFT code, DD-RSH-CAM's screened stand-in single point with band energies (7 atoms, 75 k-points, bands at 2 k-points): 32 s on 16 vCPUs (Intel Xeon).", "Our DFT code, r²SCAN single point (7 atoms, 72 k-points): 5 s on 4 vCPUs (Intel Xeon).", "Our DFT code, HSE06 single point with band energies (7 atoms, 75 k-points, bands at 2 k-points): 17 s on 16 vCPUs (Intel Xeon).", "Our DFT code, r²SCAN single point with band energies (7 atoms, 147 k-points, bands at 4 k-points): 5 s on 4 vCPUs (Intel Xeon).", "Our DFT code, r²SCAN DFPT Γ-point phonons, permittivity and Born charges with their ground state (7 atoms, 72 k-points, further k-points of its own for the field's response): 31 s on 4 vCPUs (AMD EPYC).", "pydefect, finite-size charge corrections, 14 runs: 1 to 3 s each on 4 vCPUs, summing to 31 s.", "Its runs, timed or not, include those on the perfect crystal, and the semilocal search for the defect's structures."]}}